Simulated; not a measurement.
{"formula": "K3ReO2(CN)4", "space_group": "P-1", "property": "Seebeck coefficient against doping and temperature", "of": {"carriers": "electrons"}, "method": {"name": "Boltzmann equation at a constant relaxation time, on r²SCAN's bands with spin–orbit coupling", "program": "The DFT code and BoltzTraP2 26.3.1", "known_error": "In our only tests with gaps over 1 eV in r²SCAN, on three oxides and TiCoSb, whose gaps reach 2.2 eV, it fell short of all 14 measured coefficients, typically by a third."}, "notes": ["BoltzTraP2 interpolated the bands from 76 k-points that symmetry leaves distinct, and misses further points near the edges by about 1 meV.", "Each mass is that of one parabolic band with as many electrons and the same conductivity or Seebeck coefficient.", "The values without an axis are for grains of all orientations side by side. In so low a symmetry the axes are the conductivity's principal ones, which are found anew at each doping and temperature.", "While one sign of carrier conducts, the coefficient depends on how the relaxation time changes with energy, and not on its length. The second set of values has scattering in proportion to the density of states, which in doped crystals missed measurements by more, nearly always falling short, and sometimes had the wrong sign.", "The highest power factor is sought among the dopings of 10¹⁷ to 10²¹ per cm³ that give the coefficient the carriers' own sign, and leave the Fermi level within 0.5 eV of the gap.", "Doping only moves the Fermi level in the static crystal's bands, which is crude at 10²¹ per cm³. Phonon drag and polarons are left out, and whether the crystal can be so doped or so heated isn't calculated.", "The remaining notes are on the crystal's structure and ground state.", "The gap in r²SCAN is typically 20 to 30% too narrow, by our tests."], "caution": "Some of these results are doubtful; see the notes after them.", "values": {"net_doping_per_cm3": [1e+18, 1e+19, 1e+20, 1e+21], "seebeck_coefficient_microvolt_per_K": {"300 K": [-757, -558, -359, -152], "600 K": [-768, -570, -370, -162], "900 K": [-779, -580, -381, -175]}, "seebeck_coefficient_with_scattering_by_density_of_states_microvolt_per_K": {"300 K": [-736, -538, -340, -140], "600 K": [-764, -565, -366, -160], "900 K": [-780, -581, -382, -178]}, "seebeck_coefficient_by_axis_microvolt_per_K": {"best conducting": {"300 K": [-756, -557, -358, -151], "600 K": [-767, -569, -369, -161], "900 K": [-777, -579, -379, -173]}, "second": {"300 K": [-750, -551, -352, -146], "600 K": [-764, -566, -366, -158], "900 K": [-776, -577, -378, -172]}, "third": {"300 K": [-778, -580, -380, -172], "600 K": [-780, -581, -382, -173], "900 K": [-791, -592, -393, -188]}}, "conductivity_over_relaxation_time_1e18_per_ohm_m_s": {"300 K": [0.0012, 0.012, 0.12, 1.0], "600 K": [0.00064, 0.0064, 0.063, 0.56], "900 K": [0.00044, 0.0043, 0.043, 0.38]}, "conductivity_over_relaxation_time_by_axis_1e18_per_ohm_m_s": {"best conducting": {"300 K": [0.0024, 0.024, 0.24, 2.1], "600 K": [0.0013, 0.013, 0.13, 1.1], "900 K": [0.00086, 0.0086, 0.085, 0.75]}, "second": {"300 K": [0.0008, 0.008, 0.078, 0.66], "600 K": [0.00041, 0.0041, 0.04, 0.35], "900 K": [0.00027, 0.0027, 0.027, 0.24]}, "third": {"300 K": [0.0004, 0.004, 0.04, 0.37], "600 K": [0.00024, 0.0024, 0.024, 0.22], "900 K": [0.00017, 0.0017, 0.017, 0.15]}}, "fermi_level_above_the_conduction_band_bottom_eV": {"300 K": [-0.19, -0.13, -0.07, -0.01], "600 K": [-0.42, -0.3, -0.18, -0.05], "900 K": [-0.65, -0.47, -0.29, -0.1]}, "conductivity_mass_in_electron_masses": {"300 K": [23, 23, 24, 27], "600 K": [44, 44, 44, 51], "900 K": [65, 65, 66, 74]}, "seebeck_mass_in_electron_masses": {"300 K": [7.7, 7.7, 7.6, 6.2], "600 K": [4.2, 4.2, 4.1, 3.4], "900 K": [3.0, 3.0, 3.0, 2.6]}, "highest_power_factor_over_relaxation_time_1e10_W_per_m_K2_s": {"300 K": 2.6, "600 K": 1.6, "900 K": 1.2}, "doping_at_that_power_factor_per_cm3": {"300 K": 6e+20, "600 K": 6e+20, "900 K": 7e+20}, "seebeck_coefficient_at_that_power_factor_microvolt_per_K": {"300 K": -206, "600 K": -206, "900 K": -204}, "gap_of_these_bands_eV": 2.77}, "structure": {"cell": {"a": 6.315, "b": 6.968, "c": 7.45, "alpha": 107.87, "beta": 110.14, "gamma": 104.72}, "sites": [["K", "1a", 0, 0, 0], ["K", "2i", 0.4588, 0.6648, 0.3032], ["Re", "1g", 0, 0.5, 0.5], ["C", "2i", 0.1007, 0.4022, 0.7487], ["C", "2i", 0.3259, 0.7935, 0.6712], ["O", "2i", 0.1608, 0.3643, 0.3897], ["N", "2i", 0.1549, 0.3421, 0.8808], ["N", "2i", 0.4914, 0.0521, 0.2532]], "relaxed_in": "r²SCAN", "starting_structure": "a measured one from the Crystallography Open Database"}, "ground_state": {"method": "r²SCAN", "program": "dft", "energy_above_hull_meV_per_atom": 126, "magnetic_order": "none"}, "notes_on_the_results": {"notes": ["The electrons are so heavy that they may hop rather than move in bands, which the calculation assumes.", "The bands have a gap of 2.77 eV, against a gap of 2.84 eV without spin–orbit coupling.", "Within 0.3 eV of their bottom, the conduction bands have minima at the zone-boundary point k = (0.5, 0, 0) (one valley) and at Γ (one valley, 0.28 eV higher). Here k is in the reciprocal axes of the conventional cell. Valleys with a barrier of under 15 meV between them count as one.", "The remaining notes are on the crystal's structure and ground state.", "Learned potentials relaxed some other structures of this formula and put them higher, and DFT didn't calculate them, so one may still be lower."]}, "run_times": {"this_property": ["r²SCAN+SOC single point with band energies, 2 runs (14 atoms, 36 k-points): 27 s (bands at 32 k-points) and 43 s (bands at 76 k-points) on 16 vCPUs (Intel Xeon).", "BoltzTraP2, band interpolation and Boltzmann transport (14 atoms, 4 bands, 76 irreducible k-points): 4 s on 4 vCPUs (AMD EPYC).", "BoltzTraP2, band interpolation and search for valleys (14 atoms, 4 bands, 76 irreducible k-points): 3 s on 4 vCPUs (AMD EPYC).", "Together these used 19 vCPU-minutes."]}}